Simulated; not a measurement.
{"formula": "UMoC2", "space_group": "Pnma", "property": "optical response and colour of a metal", "method": {"name": "r²SCAN", "program": "dft", "known_error": "In our tests on 21 metals, its reflectance near 633 nm missed the measured one by 4 percentage points in the median, but by 19 to 28 in copper, TiN and AuAl₂, and in an earlier test by 38 in VN."}, "notes": ["The spectrum is that of independent particles, without local fields or spin–orbit coupling. The free electrons' damping isn't calculated, but taken as 0.1 eV. The transitions between bands are smeared by 0.1 eV, and their lifetimes, which would smooth peaks and dips, are left out.", "A reflectance is a flat surface's at normal incidence, and the colour is that of its mirror reflection in daylight. They and ε are means over polarisations. The film is free-standing and has that mean ε, and the sunlight is AM1.5G. The sphere is far smaller than the wavelength, and a value for a range is a mean over photon energy.", "These are the figures of the magnetic order that is given, and can change much with that order. The plasma energy and colour can be far off if the moments are false. Correlation, which makes the electrons of a narrow f band heavier, is left out, so the real plasma energies are probably lower. Its magnetic order, with its orbitals, has less symmetry than the structure, and so adds to any difference between polarisations. Domains, or warmth, would average that part out. r²SCAN misplaces the f levels of uranium, so the transitions from or to them are unreliable.", "The lowest plasmon is taken as the first energy at which ε₁ rises through zero with an ε₂ under 2, or under 5 if that zero is sharp. The strongest peak of energy loss can lie far higher. Over 8 eV ε₁ often grazes zero, so the plasmon can be many eV wide, and another zero could have counted. Its energy hasn't been tested against measurement.", "The remaining notes are on the crystal's structure and ground state.", "A partly filled 5f shell has several states in r²SCAN, and a calculation can end in one that is up to 0.1 eV per atom above the lowest, with another gap and another ranking of the magnetic orders. In our tests, r²SCAN's volumes for metals with moments on uranium ran from 4% too small to 7% too large. In our tests against measurement, r²SCAN bound uranium's carbides too weakly, by 0.05 to 0.3 eV per atom, and most where they have least carbon.", "DFT can miss strong correlation in the 5f bands of uranium, so the real states at the Fermi level may be quite different.", "r²SCAN can give a metal moments that are too large, or that the real one lacks, and can choose the wrong order."], "caution": "The crystal's structure or ground state is in some doubt; see the notes after the results.", "values": {"unscreened_plasma_energy_of_free_electrons_eV": 1.84, "least_unscreened_plasma_energy_over_polarisations_eV": 1.3, "polarisation_of_plasmon_and_onset": "along b", "lowest_plasmon_eV": 18.17, "interband_onset_eV": null, "reflectance_percent": {"450 nm": 47, "550 nm": 47, "633 nm": 50, "650 nm": 51}, "permittivity_at_633_nm": {"ε1": 5.1, "ε2": 20}, "interband_ε2": {"0.5 eV": 59, "0.75 eV": 46, "1 eV": 37, "1.25 eV": 29, "1.5 eV": 25, "2 eV": 19, "3 eV": 16, "5 eV": 12}, "colour_CIELAB": {"L*": 75, "a*": 2, "b*": 1, "C*": 2}, "sunlight_absorbed_by_an_opaque_piece_percent": 47, "daylight_through_a_10_nm_film_percent": 24, "width_of_hyperbolic_range_eV": 0.0, "absorption_of_a_small_sphere_in_water_um2_per_um3": {"400 to 700 nm": 12, "700 to 1350 nm": 4.7}, "mean_interband_ε2_from_800_to_2500_nm": 38}, "structure": {"cell": {"a": 5.689, "b": 3.248, "c": 10.977}, "sites": [["U", "4c", 0.0791, 0.25, 0.1421], ["Mo", "4c", 0.4217, 0.25, 0.8986], ["C", "4c", 0.1656, 0.25, 0.7549], ["C", "4c", 0.2474, 0.25, 0.4915]], "relaxed_in": "r²SCAN", "starting_structure": "a measured one from the Crystallography Open Database"}, "ground_state": {"method": "r²SCAN", "program": "dft", "energy_above_hull_meV_per_atom": 0, "magnetic_order": "antiferromagnetic"}, "notes_on_the_results": {"notes": ["The free electrons' plasma energy is 1.84 eV (1.3 along a, 2.2 along b and 1.9 along c). The plasmon is given for light polarised along b, where the crystal conducts best. That polarisation's ε₁ first rises through zero at 0.37 eV, but with an ε₂ of 70 that is too damped to count as a plasmon. The lowest zero that is sharp, or has little loss, is the plasmon at 18.17 eV.", "For light polarised along b, the ε₂ of the transitions between bands is already over 1 at 0.3 eV, the lowest energy that is looked at, so no onset is given. A clear window, in which it stays under 1 just above the plasmon, is looked for only where the plasmon lies under 5 eV.", "At 633 nm, depending on the polarisation, it reflects 49% along a, 50% along b and 52% along c, a contrast of 3 points.", "The absorption of a small sphere of it in water has no strong, clear peak between 0.5 and 5 eV, but rises to 40 μm² per μm³ by 5 eV. The sphere's plasmon needs ε₁ near −3.5 and a small ε₂.", "From 6.03 eV to 7.61 eV, ε₁ is negative for one polarisation and positive for another, and that is the widest of several such stretches. But to count as hyperbolic it has to be larger in size than ε₂ in both, and no such range is 0.05 eV wide. Within that stretch it comes nearest at 6.48 eV, where ε is 1.5 + 8.2i along a, −2.0 + 9.6i along b and 1.1 + 9.4i along c.", "The remaining notes are on the crystal's structure and ground state.", "The ground state's moments on uranium are the spins alone, without the orbital moments that spin–orbit coupling brings. The real moments on uranium, and their order, may be quite different, and in many such metals they vanish.", "Spin–orbit coupling takes the ground state's density of states at the Fermi level from 0.61 to 0.76 per eV per atom."]}, "run_times": {"this_property": ["r²SCAN single point with independent-particle optics (32 atoms, 256 k-points, 264 empty bands, spin-polarised): 5.9 h on 16 vCPUs (AMD EPYC)."]}}